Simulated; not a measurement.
{"step": "CH3OH* → CH2OH* + H*", "face": "NiSi(010)", "about": "Part of a network of reactions for the thermal atomic layer deposition of NiSi on itself. The slab was cut from the crystal at rev-vdW-DF2's lattice (a = 5.156, b = 3.364, c = 5.600 Å), and is 6.7 Å thick, with its lowest 40% of atoms held and Ni and Si outermost. In rev-vdW-DF2 its surface energy is 16% above that of the lowest face that was tried, (111), at chemical potentials midway between those of the film's equilibria with its two neighbouring solids. In rev-vdW-DF2's tests of this slab with Cl, CO and an adatom, a finer k-mesh than the energies' moved an energy of adsorption by up to 0.01 eV (0.9%), a wider cell (where the site was the same) by 0.05 eV (3.9%), and more held layers by 0.03 eV (2.3%), where the percentages are of those energies' mean size. Large adsorbates in the wide cell also shift the top atoms sideways, by up to 0.5 Å, which those tests don't cover. ", "method": "Plane-wave PAW DFT in our DFT code. rev-vdW-DF2 made the structures and vibrations, from starts that learned potentials proposed, and r²SCAN+rVV10, optB88-vdW and RPBE are single points on those structures. optB88-vdW is close kin to rev-vdW-DF2, so their agreement shows little, and RPBE has no dispersion, so it binds large fragments too weakly. A star marks what is adsorbed. Each fragment is alone in its cell on a clean face, where a film that grows is crowded and rough. Energies are electronic, with no zero-point energy unless they say so. The slab is Ni40Si40, with its lowest 32 atoms held, in a cell of 1.16 nm² by 22.5 Å, with a dipole correction. Its k-mesh is 2×2 shifted for structures and 3×3 shifted for energies, which are extrapolated from a Gaussian smearing of 0.2 eV. Each energy had a search for lower electronic states. rev-vdW-DF2's also tested for a magnet, and the other methods have spin only where it found one. Wavenumbers are with the slab held still, so by the reduced mass the stretch of a bond to one of its atoms is too low, by up to about half where that atom is much the lighter. Reactants and products are each at their lowest found, and apart, from runs that aren't among those timed here. Free molecules and solids were relaxed in rev-vdW-DF2 too, in cells and meshes of their own, and each method has one cutoff for them and the slab. Atoms count as bonded within 1.22 times the sum of their covalent radii plus 0.1 Å, and hollows of different stacking aren't told apart.", "search": "The learned potential PET-MAD began 18 scans and 40 guesses with the bonds half made, and refined the lowest, which it also tried at 24 other places. Another learned potential climbed from 32 copies of the lowest tops. DFT tried 3 of the lowest paths, and a lower one may exist. Moves between sites and conformers are taken to be faster than the step. One calculator jumped between all these structures, which is the likely cause of any warning on its trajectory's energy.", "known_errors": ["Against 15 barriers of small molecules on Ru, Rh, Ir and NiAl, derived from measurements (three are those of functionals that match molecular beams, one of them RPBE), the mean absolute error was 0.41 eV (46% of the mean size) in rev-vdW-DF2, 0.50 (55%) in r²SCAN+rVV10, 0.35 (39%) in optB88-vdW and 0.16 (18%) in RPBE. On average rev-vdW-DF2 put the 7 from the gas 0.56 eV (77%) too low, the 5 splittings on the surface 0.29 eV (31%) too low and the 3 recombinations 0.28 eV (22%) too high. In rev-vdW-DF2, 29 differences between them of over 0.2 eV (0.87 on average) were 58% off, and 86% had the right sign. So rev-vdW-DF2 missed our pass mark (0.2 eV and 25%, with differences under 50% off and 85% right in sign). RPBE met it. Trends between faces are barely tested. No measured case had a halogen, a precursor or a large ligand, or was on Mo or a silicide.", "A random 162 steps were searched again on PET-MAD alone, about three times as hard and from another seed. In rev-vdW-DF2 its top was over 0.1 eV lower (about 14% of a typical barrier) in 24, and that much higher in 11. Only 10 of the lower ones were converged saddles that lead to the products, and those were at most 0.5 eV lower.", "As a test of the program alone, VASP made r²SCAN+rVV10 single points on the same structures for 1099 steps of smaller fragments without spin. Its barriers differed from our DFT code's by a mean 0.004 eV (0.6% of their mean size), and by at most 0.03."], "outcome": "The top is a saddle that was converged on DFT's forces, with a negative curvature along its mode. DFT relaxations from its two sides gave the structures before and after it. Those could stop at 0.05 eV/Å, so either may be a shelf and no true minimum.", "top_above_the_reactants_eV": {"rev-vdW-DF2": 1.29, "r²SCAN+rVV10": 1.33, "optB88-vdW": 1.38, "RPBE": 1.44, "range": "0.15 eV, 11% of their mean size (0.09 eV without RPBE)"}, "top_above_the_free_molecule_eV": {"rev-vdW-DF2": 0.43, "r²SCAN+rVV10": 0.27, "optB88-vdW": 0.53, "RPBE": 1.22, "range": "0.95 eV, 155% of their mean size (0.26 eV without RPBE)", "signs": "agree"}, "reaction_energy_eV": {"rev-vdW-DF2": -0.44, "r²SCAN+rVV10": -0.63, "optB88-vdW": -0.42, "RPBE": -0.22, "range": "0.41 eV, 96% of their mean size (0.21 eV without RPBE)", "signs": "agree"}, "rates": {"about": "By transition-state theory, at kT/h over the highest in free energy of the top and the two sides, with no tunnelling, diffusion or count of equivalent paths. Where two fragments meet, a constant is per site, and is to be multiplied by both coverages. The adsorbate's atoms vibrate harmonically on a rigid slab, with imaginary modes and those under 50 cm⁻¹ raised to that, which understates the entropy of what is loosely bound.", "°C": [200, 300, 400], "forward": {"rev-vdW-DF2_zero_point_change_to_the_top_eV": -0.14, "rev-vdW-DF2_prefactor_over_the_top_at_300_°C_per_s": "6.1e+11", "log10_rate_constant_per_s": {"rev-vdW-DF2": [-0.6, 1.6, 3.2], "r²SCAN+rVV10": [-0.9, 1.3, 2.9], "optB88-vdW": [-1.5, 0.8, 2.5], "RPBE": [-2.1, 0.3, 2.1], "range": [1.5, 1.3, 1.1], "range_without_RPBE": [0.9, 0.8, 0.7]}}, "backward": {"rev-vdW-DF2_zero_point_change_to_the_top_eV": -0.05, "rev-vdW-DF2_prefactor_over_the_top_at_300_°C_per_s": "1.7e+13", "log10_rate_constant_per_s": {"rev-vdW-DF2": [-4.8, -1.6, 0.7], "r²SCAN+rVV10": [-7.1, -3.5, -1.0], "optB88-vdW": [-5.5, -2.2, 0.2], "RPBE": [-4.1, -1.0, 1.2], "range": [3.0, 2.5, 2.2], "range_without_RPBE": [2.3, 1.9, 1.7]}}, "from_the_gas": {"about": "Of an ideal gas that is trapped at every collision, and then either leaves or takes this step, on 15 sites a nm².", "collisions_per_site_and_s_at_10_Pa": [14000.0, 13000.0, 12000.0], "log10_chance_per_collision": {"rev-vdW-DF2": [-8.1, -7.4, -6.9], "r²SCAN+rVV10": [-6.4, -6.0, -5.7], "optB88-vdW": [-9.1, -8.3, -7.6], "RPBE": [-16.5, -14.3, -12.8], "range": [10.1, 8.3, 7.1], "range_without_RPBE": [2.7, 2.3, 1.9]}}}, "in_rev-vdW-DF2": {"apart": {"CH3OH*": "O to 1 Si", "CH2OH*": "C to 1 Si; O to 1 Si", "H*": "H to 1 Si"}, "along_the_path": {"before": {"eV_against_the_top_on_the_structures_mesh": -1.28, "parting_C1–H4_Å": 1.1, "bonded": "O to 1 Si"}, "top": {"eV_against_the_top_on_the_structures_mesh": 0.0, "parting_C1–H4_Å": 1.56, "bonded": "C to 1 Ni; H to 1 Ni; O to 1 Si"}, "after": {"eV_against_the_top_on_the_structures_mesh": -0.47, "parting_C1–H4_Å": 2.33, "bonded": "C to 1 Ni and 1 Si; H to 2 Ni; O to 1 Si"}}, "at_the_top": {"bonds_to_the_slab_Å": {"C1–Ni(s)": [2.07], "H4–Ni(s)": [1.52], "O5–Si(s)": [1.91]}, "own_bonds_Å": {"C1–H2": 1.09, "C1–H3": 1.1, "C1–O5": 1.52, "O5–H6": 1.0}, "bader_charge_e": -0.33, "bader_charges_e": {"C1": 0.16, "H2": 0.08, "H3": 0.05, "H4": -0.01, "O5": -1.17, "H6": 0.55}, "work_function_eV": {"clean": 5.01, "with_it": 4.46}, "d_band_centre_of_the_bonded_atoms_when_clean_eV": -1.77, "largest_move_of_a_slab_atom_Å": 0.3, "wavenumbers_cm-1": "922i 129 160 181 339 433 568 648 725 751 1085 1200 1261 1382 1850 2974 3058 3158", "structure_Å": "C1 0.00 0.00 1.98; H2 0.78 -0.49 2.57; H3 -0.53 0.74 2.61; H4 0.42 1.25 1.14; O5 -1.04 -1.07 1.71; H6 -1.94 -0.63 1.69; Ni(s) 0.96 0.23 0.16; Si(s) -0.56 -1.46 -0.09"}}, "notes": ["No barrier was sought between the gas and its adsorbed state."], "run_times": ["a search for a fragment's poses with the learned potential PET-MAD (86 atoms): 411 s on 16 vCPUs (Intel Xeon).", "a search for a step's saddles with the learned potential PET-MAD (86 atoms): 1,288 s on 16 vCPUs (Intel Xeon).", "rev-vdW-DF2 search for a saddle and its ends in our DFT code, with the learned potential PET-MAD choosing the steps (86 atoms): 893 s on 16 vCPUs (AMD EPYC).", "rev-vdW-DF2 relaxation of a slab in our DFT code (80 atoms): 40 s on 16 vCPUs (Intel Xeon).", "rev-vdW-DF2 single point on a slab in our DFT code, with a search for lower electronic states, 3 runs (80 to 86 atoms): 25 to 288 s each on 16 vCPUs (AMD EPYC, Intel Xeon).", "r²SCAN+rVV10 single point on a slab in our DFT code, with a search for lower electronic states, 2 runs (80 to 86 atoms): 243 to 714 s each on 16 vCPUs (Intel Xeon).", "optB88-vdW single point on a slab in our DFT code, with a search for lower electronic states, 2 runs (80 to 86 atoms): 48 to 125 s each on 16 vCPUs (AMD EPYC, Intel Xeon).", "RPBE single point on a slab in our DFT code, with a search for lower electronic states, 2 runs (80 to 86 atoms): 28 to 48 s each on 16 vCPUs (AMD EPYC, Intel Xeon).", "searches for saddles and their ends with a learned potential, and not DFT (86 atoms): 24 s on one shared H100.", "rev-vdW-DF2 force constants of an adsorbate by finite differences in our DFT code (86 atoms): 882 s on 16 vCPUs (Intel Xeon)."]}